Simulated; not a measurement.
{"formula": "BiSbO4", "space_group": "Cmcm", "property": "Bader charges", "method": {"name": "r²SCAN, with Bader's analysis of the density", "program": "our DFT code", "known_error": "In our tests on over 100 crystals, our DFT code's and VASP's mean charges of an element differed by 0.01 e in the median, and by about 0.3 e at most, in perchlorates, where our DFT code's match a calculation with all the electrons."}, "notes": ["Sites are numbered by element in the order of the structure's list, and are given only where an element's atoms differ by 0.05 e or more.", "A Bader charge is not an oxidation state: in a salt it's usually smaller, and in an alloy it also counts how the atoms share the space.", "Our own script averages the atoms' charges, and gives any maximum of the density on a bond between two like atoms of a non-metal or metalloid to those atoms.", "The values leave out spin–orbit coupling."], "caution": "The crystal's structure or ground state is in some doubt; see the notes after the results.", "structure": {"cell": {"a": 3.937, "b": 14.983, "c": 5.556}, "sites": [["Bi", "4c", 0, 0.3125, 0.25], ["Sb", "4c", 0, 0.0873, 0.25], ["O", "4a", 0, 0, 0], ["O", "4c", 0, 0.6028, 0.25], ["O", "8f", 0, 0.1891, 0.0123]], "relaxed_in": "r²SCAN", "starting_structure": "a calculated one from the Open Quantum Materials Database"}, "values": {"mean_charges_e": {"Bi": 2.03, "Sb": 3.19, "O": -1.3}, "charges_of_unlike_sites_e": {"O1": -1.35, "O2": -1.34, "O3": -1.26}, "mean_basin_volumes_Å3": {"Bi": 19.0, "Sb": 8.6, "O": 13.6}}, "ground_state": {"method": "r²SCAN", "program": "our DFT code", "energy_above_hull_meV_per_atom": 82, "magnetic_order": "none"}, "notes_on_the_results": {"notes": ["The remaining notes are on the crystal's structure and ground state.", "The crystal lies 82 meV per atom above another structure of this formula, a measured one (COD 1558107) in space group C2/c.", "Without spin–orbit coupling, a wide gap in r²SCAN of an oxide of Bi is typically within about 10% of the measured edge of absorption."]}, "run_times": {"this_property": ["Our DFT code, r²SCAN single point with Bader charges (12 atoms, 240 k-points): 25 s on 4 vCPUs (Intel Xeon)."]}}